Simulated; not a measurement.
{"formula": "CoRh3", "space_group": "P6_3/mmc", "property": "relaxed structure and formation energy", "method": {"name": "r²SCAN", "program": "dft", "known_error": "On magnetic metals in our tests, it missed measured formation enthalpies by 0.08 eV per atom and volumes by 2% on average. Its competing phases and elements may have used any of our builds. Put on one zero, their energies agreed within 0.13 meV per atom in nine of ten, but about one magnetic run in fifty ended in another state."}, "notes": ["A learned potential took the relaxation's first steps, and DFT finished it. No distortion of lower symmetry was looked for, except any that an order of spins or orbitals brings, so the crystal may be unstable against one.", "The hull is built from a list of measured and predicted phases of these elements, in the same method. Most of those were relaxed by a learned potential and then loosely by DFT, which in a few left the potential's cell as it was.", "In our tests the cohesive energies of 22 transition metals missed by 0.4 eV per atom on average, and a compound carries its elements' errors in proportion.", "The states at the Fermi level are averaged over about 0.1 eV.", "The formation energy is relative to ferromagnetic fcc Co (lower in r²SCAN than its usual form) and fcc Rh.", "r²SCAN puts the magnetic metals Cr, Fe and Co too low in energy beside many of their compounds, so one that has been made can seem unstable, most of all where that element is among its competing phases. In our tests, the formation energies of CoSb, Co₂P, Zr₂Co, HfCo₂, FeGe, FeSi and Cr₃Si lay about 0.1 to 0.2 eV per atom above measured ones, but those of Pt's alloys with Cr or Fe (CrPt₃, FePt, FePt₃ and Fe₃Pt) lay about as far below.", "r²SCAN can give a metal moments that are too large, or that the real one lacks, and can choose the wrong order."], "values": {"formation_energy_eV_per_atom": 0.003, "energy_above_hull_meV_per_atom": 16, "cohesive_energy_eV_per_atom": 5.26, "band_gap_eV": 0.0, "states_at_fermi_level_per_eV_per_atom": 0.78, "unenhanced_sommerfeld_coefficient_mJ_per_K2_per_mol_of_atoms": 1.83, "density_g_per_cm3": 11.54, "volume_Å3_per_atom": 13.23, "magnetic_order": "ferromagnetic", "kind_of_order_is_decided_in_this_method": true, "net_moment_μB_per_formula_unit": 3.85, "dimensions_of_bonding": 3, "is_polar": false, "nearest_neighbours_Å": {"Co–Rh": 2.63}, "neighbours": {"Co": "12 Rh (6 at 2.63 and 6 at 2.67 Å) [anticuboctahedron]", "Rh": "4 Co (2 at 2.63 and 2 at 2.67 Å) and 8 Rh (2 at 2.64, 4 at 2.65 and 2 at 2.70 Å) [anticuboctahedron]"}, "shortest_distances_of_other_pairs_Å": {"Co–Co": 3.75}, "lowest_mixture_of_other_formulas": [{"formula": "Rh", "share_of_atoms": 0.536}, {"formula": "Co7Rh6", "space_group": "R-3m", "share_of_atoms": 0.464, "formation_energy_eV_per_atom": -0.029, "structure_is_from": "our own calculations"}], "energy_above_that_mixture_meV_per_atom": 16}, "structure": {"cell": {"a": 5.334, "c": 4.294}, "sites": [["Co", "2c", "1/3", "2/3", 0.25], ["Rh", "6h", 0.8314, 0.6628, 0.25]], "relaxed_in": "r²SCAN", "before_relaxation": {"source": "a calculated one from the Alexandria database", "space_group": "P6_3/mmc", "cell": {"a": 5.382, "c": 4.334}, "sites": [["Co", "2c", "1/3", "2/3", 0.25], ["Rh", "6h", 0.8312, 0.6624, 0.25]]}}, "notes_on_the_results": {"notes": ["Another structure of this formula, one built by analogy with a form of Rh₃Ir, in space group I4/mmm, lies 10 meV per atom above the crystal.", "The relaxed crystal is itself among the listed phases, one built by analogy with a form of FeRh₃."]}, "run_times": {"relaxation_and_ground_state": ["The learned potential PET-OMat, first guess at the structure, which DFT may not use (8 atoms): 10 s on 4 vCPUs (AMD EPYC).", "r²SCAN single point, 8 runs (8 atoms): from 12 s (576 k-points, light settings) to 37 s (972 k-points, spin-polarised) on 4 vCPUs (Intel Xeon), summing to 2.8 min.", "r²SCAN single point, 6 runs (spin-polarised): from 13 s (16 atoms, 320 k-points, light settings) to 59 s (32 atoms, 144 k-points, light settings) on 16 vCPUs (Intel Xeon), summing to 3.1 min.", "r²SCAN relaxation, 3 runs (spin-polarised): from 7 s (8 atoms, 441 k-points, 6 steps) to 45 s (16 atoms, 432 k-points, 4 steps) on 16 vCPUs, summing to 73 s.", "r²SCAN single point with band energies (8 atoms, 972 k-points, bands at 166 k-points, spin-polarised): 10 s on 16 vCPUs (AMD EPYC).", "Together these used 83 vCPU-minutes."]}}